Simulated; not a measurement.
{"formula": "RhIr2Zn5", "space_group": "I4/mmm", "property": "relaxed structure and formation energy", "method": {"name": "r²SCAN", "program": "our DFT code", "known_error": "On alloys and other crystals with few anions or none in our tests, it missed measured formation enthalpies by 0.05 eV per atom and volumes by 1.5% on average. Its competing phases and elements may have used any of our builds. Put on one zero, their energies agreed within 0.13 meV per atom in nine of ten, but about one magnetic run in fifty ended in another state."}, "notes": ["A learned potential took the relaxation's first steps, and DFT finished it. No distortion of lower symmetry was looked for, except any that an order of spins or orbitals brings, so the crystal may be unstable against one.", "The values with spin–orbit coupling rest on a further run, with no atom moved. All the others leave it out. In our tests on six compounds, our DFT code and VASP differed by 0.01 eV per atom on average in the coupling's effect on the formation energy.", "The hull is built from a list of measured and predicted phases of these elements, in the same method. Most of those were relaxed by a learned potential and then loosely by DFT, which in a few left the potential's cell as it was.", "In our tests the cohesive energies of 22 transition metals missed by 0.4 eV per atom on average, and a compound carries its elements' errors in proportion.", "The states at the Fermi level are averaged over about 0.1 eV.", "A label such as Zn1 counts that element's sites, in the structure's order.", "The formation energy is relative to fcc Rh, fcc Ir and hcp Zn.", "Our list of phases has no other structure of this formula, so none was compared."], "values": {"formation_energy_eV_per_atom": -0.314, "energy_above_hull_meV_per_atom": 23, "cohesive_energy_eV_per_atom": 3.69, "band_gap_eV": 0.0, "states_at_fermi_level_per_eV_per_atom": 0.29, "unenhanced_sommerfeld_coefficient_mJ_per_K2_per_mol_of_atoms": 0.67, "density_g_per_cm3": 12.55, "volume_Å3_per_atom": 13.47, "magnetic_order": "none", "formation_energy_with_spin_orbit_eV_per_atom": -0.303, "band_gap_with_spin_orbit_eV": 0.0, "states_at_fermi_level_with_spin_orbit_per_eV_per_atom": 0.3, "dimensions_of_bonding": 3, "is_polar": false, "nearest_neighbours_Å": {"Ir–Zn": 2.6, "Rh–Zn": 2.6, "Zn–Zn": 2.6}, "neighbours": {"Rh": "10 Zn (8 at 2.60 and 2 at 3.00 Å) and 4 Ir at 3.00 Å", "Ir": "10 Zn (8 at 2.60 and 2 at 3.00 Å), 2 Rh at 3.00 Å and 2 Ir at 3.00 Å", "Zn1": "8 Zn at 2.60 Å, 4 Ir at 3.00 Å and 2 Rh at 3.00 Å", "Zn2": "2 Rh at 2.60 Å, 4 Ir at 2.60 Å and 8 Zn (2 at 2.60 and 6 at 3.00 Å)"}, "lowest_mixture_of_other_formulas": [{"formula": "Ir4Zn9", "space_group": "I4/mmm", "share_of_atoms": 0.542, "formation_energy_eV_per_atom": -0.305, "structure_is_from": "our own calculations"}, {"formula": "Rh3Zn4", "space_group": "R-3", "share_of_atoms": 0.292, "formation_energy_eV_per_atom": -0.451, "structure_is_from": "Alexandria"}, {"formula": "IrZn", "space_group": "C2/m", "share_of_atoms": 0.167, "formation_energy_eV_per_atom": -0.24, "structure_is_from": "OQMD"}], "energy_above_that_mixture_meV_per_atom": 23}, "structure": {"cell": {"a": 5.99, "c": 6.006}, "sites": [["Rh", "2a", 0, 0, 0], ["Ir", "4c", 0, 0.5, 0], ["Zn", "2b", 0, 0, 0.5], ["Zn", "8f", 0.25, 0.25, 0.25]], "relaxed_in": "r²SCAN", "before_relaxation": {"source": "a calculated one from the Alexandria database", "space_group": "I4/mmm", "cell": {"a": 6.07, "c": 6.074}, "sites": [["Rh", "2a", 0, 0, 0], ["Ir", "4c", 0, 0.5, 0], ["Zn", "2b", 0, 0, 0.5], ["Zn", "8f", 0.25, 0.25, 0.25]]}}, "notes_on_the_results": {"notes": ["No lower state came from starting with parallel or opposed spins."]}, "run_times": {"relaxation_and_ground_state": ["The learned potential PET-MAD, first guess at the structure, which DFT may not use (8 atoms): 9 s on 4 vCPUs (Intel Xeon).", "Our DFT code, r²SCAN single point, 9 runs: from 6 s (8 atoms, 7×7×7 k-mesh, light settings) to 17 s (16 atoms, 144 k-points, spin-polarised, light settings) on 4 vCPUs (AMD EPYC), summing to 85 s.", "Our DFT code, r²SCAN single point, 2 runs (16 atoms, spin-polarised, light settings): 10 s (144 k-points) and 11 s (180 k-points) on 16 vCPUs (AMD EPYC).", "Our DFT code, r²SCAN relaxation (8 atoms, 7×7×7 k-mesh, 5 steps): 11 s on 4 vCPUs (AMD EPYC).", "Our DFT code, r²SCAN single point with band energies (8 atoms, 8×8×8 k-mesh, bands at 197 k-points): 21 s on 4 vCPUs (AMD EPYC).", "Our DFT code, r²SCAN single point with density of states (8 atoms, 6×6×6 k-mesh, 12×12×12 k-mesh for the density of states): 13 s on 4 vCPUs (AMD EPYC).", "Our DFT code, r²SCAN+SOC single point with density of states (8 atoms, 6×6×6 k-mesh, 12×12×12 k-mesh for the density of states): 17 s on 16 vCPUs (AMD EPYC).", "Together these used 19 vCPU-minutes."]}}